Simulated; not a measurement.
{"formula": "Nb3Co8Zn", "space_group": "R3m", "property": "orbital make-up of the electronic states", "method": {"name": "r²SCAN, with Löwdin's projections of the states", "program": "our DFT code", "known_error": "In our tests on 61 crystals, our DFT code and VASP agreed within 0.05 eV on a centre and 1 point on a share nine times in ten, but another choice of orbitals often changes a share by 10 to 60% of itself, and typically moves a centre by 0.1 eV, or by 0.3 for an early metal's d and 0.7 for a metal's p."}, "notes": ["Our DFT code projects the states on free atoms' orbitals, made orthogonal by Löwdin's method, and our own script averages over energy, so counts and shares are approximate.", "A shell's centre is the mean energy of the middle 80% of its filled states, over all its element's atoms, and its marks are the means around their 10% and 90% points. Its count includes its share of the bonds, so a formally empty shell has one too.", "In our tests against measurement (in arXiv:1505.05245 and arXiv:2007.11150), r²SCAN put the d states of Zn and Cd 1.6 to 3.2 eV too high.", "Energies are from the Fermi level, and states are counted down to −12 eV, or −17 for Nb 4d and Zn 3d. A shell may have gaps between its marks, so its centre is a mean and needn't be a level. Weight in a distant band can pull a mark far out, and the centre too.", "Densities of states are of both spins, and are converged to about 5%, except beside narrow peaks and in dips. Those at the Fermi level are averaged over about 0.1 eV, so beside a steep edge they take in its tail.", "The rest of the states lies in shells that aren't named, such as most elements' outer s, or in no orbital, as between the atoms. Most metals' empty p shells aren't projected on, so their neighbours' counts and shares take in part of that weight.", "The remaining notes are on the crystal's structure and ground state.", "r²SCAN puts the magnetic metals Cr, Fe and Co too low in energy beside many of their compounds, so one that has been made can seem unstable, most of all where that element is among its competing phases.", "r²SCAN can give a metal moments that are too large, or that the real one lacks, and can choose the wrong order."], "structure": {"cell": {"a": 4.757, "c": 23.328}, "sites": [["Nb", "3a", 0, 0, 0], ["Nb", "3a", 0, 0, 0.1251], ["Nb", "3a", 0, 0, 0.5026], ["Co", "3a", 0, 0, 0.3137], ["Co", "3a", 0, 0, 0.8136], ["Co", "9b", 0.1673, 0.8327, 0.3958], ["Co", "9b", 0.1658, 0.8342, 0.8976], ["Zn", "3a", 0, 0, 0.6271]], "relaxed_in": "r²SCAN", "starting_structure": "a calculated one from the Alexandria database"}, "values": {"filled_shells": {"Nb 4d": {"electrons_per_atom": 4.4, "centre_eV": -2.53, "lower_mark_eV": -5.1, "upper_mark_eV": -0.4}, "Co 3d": {"electrons_per_atom": 7.8, "centre_eV": -2.76, "lower_mark_eV": -4.6, "upper_mark_eV": -0.8}, "Zn 3d": {"electrons_per_atom": 9.9, "centre_eV": -7.46, "lower_mark_eV": -7.6, "upper_mark_eV": -7.1}}, "states_at_the_fermi_level_per_eV_per_atom": 1.13, "mean_states_per_eV_per_atom_in_ranges_from_the_fermi_level": {"−1.5 to 0 eV": 0.91, "−0.3 to 0 eV": 1.13, "0 to 0.3 eV": 0.9, "0 to 1.5 eV": 1.02}, "shares_at_the_fermi_level_percent": {"Co 3d": 68, "Nb 4d": 24, "the rest": 8}, "states_at_the_fermi_level_per_eV_per_atom_of_its_element": {"Nb 4d": 1.07, "Co 3d": 1.15, "Zn 3d": 0.015}}, "ground_state": {"method": "r²SCAN", "program": "our DFT code", "energy_above_hull_meV_per_atom": 53, "magnetic_order": "ferromagnetic"}, "notes_on_the_results": {"notes": ["Within 1.5 eV of the Fermi level the density of states, per eV and atom and averaged over about 0.1 eV, is highest (1.29) at +0.85 eV. Within 1.5 eV of the Fermi level it is lowest (0.65) at −0.70 eV."]}, "run_times": {"this_property": ["Our DFT code, r²SCAN single point with density of states (12 atoms, 9×9×9 k-mesh, 16×16×16 k-mesh for the density of states, spin-polarised): 3.3 min on 16 vCPUs (AMD EPYC)."]}}